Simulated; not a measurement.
{"material": "amorphous SiO₂/largely crystalline HfO₂ with an oxide layer of Li, at 3.6×10¹⁴ cations/cm²", "family": "thinner and thicker dipole layers between amorphous silica and largely crystalline hafnia", "design": {"dopant": "Li", "codopant": null, "share": 50, "cations": 4}, "added_cations_1e14_per_cm2": {"Li": 3.63}, "method": "Learned potentials made this structure. NEP89 quenched the two films, and PET-MAD relaxed them, and then, with every mass set to 25 u, melted the middle of the stack at 5000 K, held it at 3200 K for 4.5 ps, cooled it to 1400 K in 9 ps and then to 100 K, and relaxed it. r²SCAN at 500 eV (PAW, Γ point, dipole correction) then relaxed it for up to 12 steps, towards 0.12 eV/Å. Atoms tagged 0 stayed where the potentials put them, and those tagged 2 moved as one body. The undoped stacks' and crystalline oxides' values were calculated beforehand in the DFT code, with the same PAW files. A threshold shift is the vacuum step of a blank, which is the same stack with a layer of HfO₂, less this stack's. The blank's layer has as many cations as this one. What HSE06 adds to the blank is taken from a blank with eight. No cell was tested for whether bonds still join the silica to the hafnia.", "check_against_measurements": "At this dose the method failed its check. With La, Al and Y, mean shifts from the blank were 0.165 V off, where predicting no shift gives 0.166, though the three came out in the measured order. From the stack with no layer, which wasn't the check's zero, they were 0.05 V off. The measured values were interpolated or scaled from other doses, and the other elements and quantities are unchecked at this one. No measured shift was compared for Li.", "limits": "There is no silicon channel, gate metal or fixed charge, and the layer was put at the interface by hand. The potentials have no explicit long-range electrostatics. PET-MAD's energies favour large dipoles more than r²SCAN's do, so it probably exaggerates differences between layers. The slab's free faces can set its gap. The melt's height is fixed by an assumed volume for each oxide, which the added thickness mostly repeats.", "note": "This is one small glass. Its step scatters from glass to glass by 0.6 to 1.2 V, depending on the layer, so only the mean of many is a prediction. A state's shares are as the DFT code divides it among the atoms, and another division would give other shares.", "zero_of_the_shifts": "The blank only adds HfO₂ to HfO₂, which should shift nothing, yet its vacuum step lies 0.21 ± 0.05 V from that of the stack with no layer, for an unknown cause. So the zero of these shifts is unsure by about that much, and those from the blank were mostly more negative than the measured ones.", "threshold_shift_of_all_cells_V": {"mean": -0.721, "standard_error": 0.085, "cells": 127, "mean_from_the_stack_with_no_layer": -0.509}, "r2SCAN": {"vacuum_step_hafnia_less_silica_eV": -0.968, "slab_gap_eV": 4.451, "highest_filled_state_shares": {"Si": 0.0, "O": 0.95, "Hf": 0.04, "Li": 0.01}, "lowest_empty_state_shares": {"Si": 0.0, "O": 0.48, "Hf": 0.51, "Li": 0.0}, "threshold_shift_V": -0.745, "largest_force_left_eV_per_angstrom": 0.066, "dopants": {"Li": {"effective_coordination_number": 3.12, "oxygen_bond_angstrom": 2.003, "share_of_its_oxygens_on_Si": 0.23, "share_of_its_oxygens_on_Hf": 0.92}}, "Si_O_Si_bridges": 44, "oxygens_on_one_Si": 8, "O_O_bonds": 0}, "structure_from_the_learned_potentials": {"cell_angstrom": [10.5, 10.5, 28.0], "elements": "Si O Si O O O O Si Si Si O Si Si O O O O O Si O O O Si Si O O Si O O Si Si O Si O O O O O Si O O Si O O O O O Si Si O O O O Si Si O O O O O O Si Si O O O O Si O Si O O O Hf Hf O Hf Hf O Hf Hf O O O O O O O O O Hf Hf Hf O O O O O O O Hf Hf Hf Hf O O O O Hf O O O Hf O O Hf O O O O O Hf O O O O O Hf O O O O Hf O Hf Hf Hf Hf O O O O O Hf Li Li O O Li Li", "tags": "111110010000110110011101010101100001001110000101001011000001110010111011222111211211211111222111121211121212111112122212112122121112111112111221111111", "positions_angstrom": [[6.42, 6.796, 10.079], [1.321, 10.083, 11.768], [1.779, 4.182, 10.97], [3.214, 0.943, 12.838], [7.216, 0.507, 10.092], [4.228, 0.771, 6.384], [3.615, 0.023, 8.738], [10.308, 6.411, 10.53], [8.544, 1.323, 6.5], [1.654, 8.799, 7.004], [7.317, 7.693, 6.481], [6.32, 3.353, 6.536], [7.859, 4.652, 11.345], [7.432, 3.429, 10.34], [10.498, 6.438, 8.925], [6.5, 5.623, 11.295], [8.883, 5.701, 10.7], [3.289, 8.769, 6.835], [4.272, 9.977, 7.354], [6.894, 8.107, 10.898], [1.011, 1.149, 13.696], [0.017, 6.847, 14.265], [1.027, 1.058, 6.215], [6.019, 3.084, 9.559], [3.034, 5.487, 8.401], [5.171, 1.989, 10.42], [7.544, 6.204, 7.124], [10.341, 7.908, 11.133], [8.376, 9.32, 8.364], [2.488, 0.551, 14.304], [6.005, 0.747, 11.117], [3.107, 3.1, 7.51], [0.102, 6.146, 7.345], [7.594, 2.522, 5.951], [7.888, 10.376, 6.084], [6.4, 1.291, 12.551], [9.104, 5.886, 6.817], [1.35, 9.315, 8.546], [1.874, 1.179, 11.863], [9.71, 10.403, 10.346], [0.82, 5.44, 11.384], [2.081, 4.222, 8.045], [1.308, 1.248, 7.821], [0.946, 4.78, 7.038], [2.177, 1.953, 5.437], [1.697, 2.895, 11.948], [8.712, 1.345, 8.144], [5.843, 8.639, 12.113], [7.343, 9.203, 7.084], [6.665, 4.953, 6.543], [3.256, 1.417, 15.414], [1.139, 9.95, 5.957], [4.833, 7.444, 12.434], [4.03, 5.482, 9.657], [8.544, 0.18, 9.268], [5.803, 9.532, 7.476], [6.145, 2.661, 8.014], [0.892, 7.412, 6.696], [7.179, 6.339, 8.702], [8.354, 4.272, 12.816], [1.404, 3.774, 9.448], [9.986, 0.492, 14.033], [2.012, 0.276, 8.932], [4.918, 3.121, 5.699], [3.27, 4.914, 10.999], [10.025, 1.533, 5.855], [2.03, 1.206, 10.235], [10.353, 9.474, 11.533], [5.177, 4.416, 9.396], [3.613, 2.255, 6.21], [4.818, 6.888, 9.744], [5.154, 9.902, 11.346], [1.908, 9.573, 20.714], [8.914, 7.902, 21.844], [0.175, 5.465, 20.236], [0.382, 5.988, 18.264], [8.897, 2.53, 19.625], [7.002, 3.165, 16.874], [8.924, 4.476, 20.742], [3.673, 5.729, 16.122], [6.784, 8.147, 15.246], [7.165, 6.657, 21.972], [10.458, 4.239, 15.044], [7.194, 1.246, 19.509], [5.412, 1.509, 21.418], [9.052, 5.309, 16.837], [6.788, 1.677, 15.571], [3.564, 5.573, 14.161], [10.119, 10.295, 15.48], [5.209, 7.144, 16.134], [3.655, 0.174, 21.251], [7.156, 0.173, 21.263], [5.412, 7.91, 21.838], [0.216, 8.471, 17.453], [3.621, 3.621, 19.024], [9.677, 9.72, 13.002], [4.936, 4.151, 16.419], [3.667, 9.096, 22.554], [6.954, 6.392, 14.173], [8.915, 1.506, 21.434], [0.58, 8.407, 15.368], [3.523, 2.689, 16.945], [0.233, 3.981, 17.008], [3.675, 5.468, 20.234], [3.682, 6.273, 18.248], [1.914, 1.51, 21.416], [7.146, 6.557, 18.342], [1.903, 7.003, 20.038], [5.312, 5.654, 13.237], [3.613, 1.212, 19.509], [9.03, 2.606, 17.442], [5.632, 3.726, 13.109], [1.881, 2.523, 19.667], [5.425, 4.482, 20.731], [7.104, 3.717, 18.975], [0.154, 0.172, 21.261], [5.405, 7.002, 20.032], [3.664, 6.655, 21.975], [9.004, 1.679, 13.755], [0.16, 9.092, 22.563], [2.153, 9.532, 14.698], [9.078, 7.04, 17.821], [7.154, 9.094, 22.563], [2.116, 7.202, 16.2], [1.924, 4.48, 20.733], [0.165, 6.651, 21.981], [5.358, 2.002, 17.683], [7.18, 5.466, 20.234], [0.156, 3.648, 19.189], [3.643, 8.889, 18.206], [7.525, 4.093, 15.236], [5.414, 9.574, 20.702], [5.342, 7.834, 18.081], [6.479, 9.139, 17.026], [7.25, 2.585, 13.829], [8.942, 5.545, 14.759], [5.382, 2.519, 19.677], [1.911, 7.905, 21.843], [1.585, 2.229, 17.588], [2.258, 4.345, 16.516], [0.072, 1.12, 19.461], [8.917, 6.998, 20.036], [8.908, 9.569, 20.717], [2.057, 7.748, 18.135], [4.57, 2.327, 12.592], [6.093, 0.448, 16.854], [6.552, 9.084, 13.516], [8.638, 7.632, 15.865], [1.351, 5.378, 14.095], [10.482, 0.864, 17.399]]}, "structure_after_r2SCAN": {"cell_angstrom": [10.5, 10.5, 28.0], "elements": "Si O Si O O O O Si Si Si O Si Si O O O O O Si O O O Si Si O O Si O O Si Si O Si O O O O O Si O O Si O O O O O Si Si O O O O Si Si O O O O O O Si Si O O O O Si O Si O O O Hf Hf O Hf Hf O Hf Hf O O O O O O O O O Hf Hf Hf O O O O O O O Hf Hf Hf Hf O O O O Hf O O O Hf O O Hf O O O O O Hf O O O O O Hf O O O O Hf O Hf Hf Hf Hf O O O O O Hf Li Li O O Li Li", "tags": "111110010000110110011101010101100001001110000101001011000001110010111011222111211211211111222111121211121212111112122212112122121112111112111221111111", "positions_angstrom": [[6.384, 6.819, 10.047], [1.25, 10.025, 11.768], [1.788, 4.193, 10.992], [3.044, 0.869, 12.911], [7.211, 0.49, 10.109], [4.228, 0.771, 6.384], [3.615, 0.023, 8.738], [10.256, 6.373, 10.525], [8.544, 1.323, 6.5], [1.654, 8.799, 7.004], [7.317, 7.693, 6.481], [6.32, 3.353, 6.536], [7.738, 4.667, 11.348], [7.354, 3.412, 10.372], [10.498, 6.438, 8.925], [6.41, 5.648, 11.245], [8.85, 5.627, 10.705], [3.289, 8.769, 6.835], [4.272, 9.977, 7.354], [6.799, 8.116, 10.909], [0.774, 1.155, 13.597], [-0.468, 6.847, 14.216], [1.027, 1.058, 6.215], [5.968, 3.072, 9.552], [3.034, 5.487, 8.401], [5.102, 1.947, 10.332], [7.544, 6.204, 7.124], [10.253, 7.872, 11.122], [8.376, 9.32, 8.364], [2.193, 0.49, 14.305], [5.918, 0.708, 11.044], [3.107, 3.1, 7.51], [0.102, 6.146, 7.345], [7.594, 2.522, 5.951], [7.888, 10.376, 6.084], [6.188, 1.237, 12.512], [9.104, 5.886, 6.817], [1.35, 9.315, 8.546], [1.766, 1.142, 11.873], [9.716, 10.408, 10.323], [0.788, 5.425, 11.388], [2.081, 4.222, 8.045], [1.308, 1.248, 7.821], [0.946, 4.78, 7.038], [2.177, 1.953, 5.437], [1.715, 2.892, 11.946], [8.712, 1.345, 8.144], [5.626, 8.623, 12.026], [7.343, 9.203, 7.084], [6.665, 4.953, 6.543], [2.848, 1.353, 15.474], [1.139, 9.95, 5.957], [4.581, 7.44, 12.267], [4.026, 5.507, 9.64], [8.544, 0.18, 9.268], [5.803, 9.532, 7.476], [6.145, 2.661, 8.014], [0.892, 7.412, 6.696], [7.179, 6.339, 8.702], [8.099, 4.322, 12.86], [1.442, 3.779, 9.466], [9.729, 0.517, 13.935], [2.012, 0.276, 8.932], [4.918, 3.121, 5.699], [3.274, 4.985, 11.028], [10.025, 1.533, 5.855], [1.977, 1.171, 10.255], [10.288, 9.437, 11.508], [5.126, 4.4, 9.388], [3.613, 2.255, 6.21], [4.803, 6.912, 9.642], [5.017, 9.884, 11.194], [1.371, 9.575, 20.651], [8.377, 7.903, 21.781], [-0.362, 5.467, 20.173], [-0.118, 5.986, 18.201], [8.364, 2.53, 19.564], [6.494, 3.156, 16.815], [8.386, 4.477, 20.678], [3.202, 5.714, 16.015], [6.264, 8.116, 15.199], [6.628, 6.658, 21.909], [9.964, 4.256, 15.03], [6.658, 1.235, 19.452], [4.875, 1.511, 21.355], [8.529, 5.306, 16.819], [6.383, 1.66, 15.501], [3.175, 5.542, 14.048], [9.801, 10.357, 15.401], [4.681, 7.15, 16.094], [3.118, 0.176, 21.188], [6.619, 0.175, 21.2], [4.874, 7.912, 21.774], [-0.286, 8.449, 17.349], [3.093, 3.619, 18.968], [9.524, 9.703, 12.932], [4.455, 4.15, 16.375], [3.129, 9.098, 22.491], [6.423, 6.348, 14.138], [8.378, 1.507, 21.371], [0.157, 8.402, 15.279], [3.017, 2.714, 16.935], [-0.257, 3.998, 16.973], [3.138, 5.47, 20.171], [3.153, 6.251, 18.176], [1.376, 1.511, 21.353], [6.616, 6.558, 18.282], [1.366, 7.004, 19.974], [4.876, 5.595, 13.056], [3.079, 1.222, 19.448], [8.526, 2.6, 17.403], [5.361, 3.691, 12.995], [1.34, 2.528, 19.622], [4.888, 4.484, 20.668], [6.578, 3.711, 18.92], [-0.384, 0.173, 21.198], [4.868, 7.003, 19.969], [3.127, 6.656, 21.912], [8.734, 1.684, 13.631], [-0.377, 9.093, 22.5], [1.794, 9.481, 14.655], [8.554, 7.042, 17.754], [6.617, 9.096, 22.5], [1.64, 7.182, 16.106], [1.387, 4.481, 20.67], [-0.372, 6.652, 21.918], [4.858, 1.998, 17.624], [6.642, 5.468, 20.171], [-0.382, 3.652, 19.153], [3.1, 8.87, 18.164], [7.071, 4.078, 15.198], [4.876, 9.576, 20.639], [4.812, 7.842, 18.024], [5.964, 9.136, 16.978], [6.96, 2.572, 13.795], [8.437, 5.575, 14.739], [4.86, 2.52, 19.622], [1.373, 7.907, 21.78], [1.056, 2.265, 17.541], [1.77, 4.347, 16.427], [-0.456, 1.12, 19.402], [8.38, 7.0, 19.973], [8.371, 9.571, 20.654], [1.539, 7.705, 18.059], [4.388, 2.214, 12.526], [5.562, 0.446, 16.748], [6.22, 9.074, 13.472], [8.102, 7.613, 15.806], [0.812, 5.324, 14.034], [9.96, 0.905, 17.328]]}, "run_times": ["melt and quench of 2 cells with the learned potential PET-MAD, 64 runs (150 atoms): 2,123 to 4,184 s each on 4 vCPUs (AMD EPYC, Intel Xeon).", "r²SCAN relaxation, 127 runs (150 atoms): 63 to 584 s each on 16 vCPUs (AMD EPYC, Intel Xeon).", "HSE06 single point, 4 runs (150 atoms): 293 to 664 s each on 16 vCPUs (AMD EPYC)."]}